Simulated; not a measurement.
{"formula": "K5InBr6", "space_group": "C2/m", "property": "band gap", "method": {"name": "HSE06, without phonons or spin–orbit coupling, but for the values that name the coupling", "program": "dft"}, "notes": ["Coordinates of k are in the reciprocal axes of the conventional cell."], "values": {"band_gap_eV": 4.3, "gap_type": "direct", "valence_top_at": "zone-boundary point k = (0, 0, 0.5)", "conduction_bottom_at": "zone-boundary point k = (0, 0, 0.5)", "least_direct_gap_eV": 4.3, "band_gap_with_spin_orbit_eV": 4.26}, "structure": {"cell": {"a": 8.022, "b": 13.887, "c": 8.015, "beta": 109.48}, "sites": [["K", "2a", 0, 0, 0], ["K", "4g", 0, 0.3352, 0], ["K", "4h", 0, 0.1672, 0.5], ["In", "2d", 0, 0.5, 0.5], ["Br", "4i", 0.2472, 0, 0.7504], ["Br", "8j", 0.2479, 0.168, 0.248]], "relaxed_in": "r²SCAN+rVV10", "starting_structure": "a calculated one from the Alexandria database"}, "ground_state": {"method": "r²SCAN+rVV10", "program": "dft", "energy_above_hull_meV_per_atom": 13, "band_gap_eV": 3.8, "magnetic_order": "none"}, "notes_on_the_results": {"notes": ["The gap with spin–orbit coupling is HSE06's, less the 0.04 eV that the coupling takes from the gap in r²SCAN on this structure."], "on_the_method": {"known_error": "In our tests on ten ionic halides to which it gave 4 to 6 eV, HSE06 was 1.1 to 2.6 eV narrower than the measured band gap."}}, "run_times": {"this_property": ["HSE06 single point with band energies (12 atoms, 18 k-points, bands at 7 k-points): 18 s on 16 vCPUs (Intel Xeon).", "r²SCAN single point, 2 runs (12 atoms): 9 s (3×3×3 k-mesh) and 20 s (96 k-points) on 4 vCPUs (Intel Xeon).", "r²SCAN single point with band energies (12 atoms, 3×3×3 k-mesh, bands at 77 k-points): 14 s on 16 vCPUs (Intel Xeon).", "r²SCAN single point with band energies (12 atoms, 3×3×3 k-mesh, bands at 36 k-points): 17 s on 4 vCPUs (Intel Xeon).", "r²SCAN+SOC single point with band energies (12 atoms, 3×3×3 k-mesh, with a search for the band edges over many further k-points): 14 s on 16 vCPUs (Intel Xeon).", "Together these used 15 vCPU-minutes.", "Of these, the runs added for a study of the band edges with spin–orbit coupling (methods run: r²SCAN, r²SCAN+SOC) used 11 vCPU-minutes.", "A calculation may also rest on runs that weren't added for it."]}}